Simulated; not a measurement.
{"material": "amorphous SiO₂/largely crystalline HfO₂ with an oxide layer of 75% P and 25% Po", "family": "dipole layers between amorphous silica and largely crystalline hafnia", "design": {"dopant": "P", "codopant": "Po", "share": 25}, "added_cations_1e14_per_cm2": {"P": 5.44, "Po": 1.81}, "method": "Learned potentials made this structure. NEP89 quenched the two films, and PET-MAD relaxed them, and then, with every mass set to 25 u, melted the middle of the stack at 5000 K, held it at 3200 K for 4.5 ps, cooled it to 1400 K in 9 ps and then to 100 K, and relaxed it. r²SCAN at 500 eV (PAW, Γ point, dipole correction) then relaxed it for up to 12 steps, towards 0.12 eV/Å. Atoms tagged 0 stayed where the potentials put them, and those tagged 2 moved as one body. The undoped stacks' and crystalline oxides' values were calculated beforehand in the DFT code, with the same PAW files. A threshold shift is the vacuum step of a blank, which is the same stack with a layer of HfO₂, less this stack's. In trials with P alone, no chain of bonds joined the silica to the hafnia in 3 of 16 cells. The shift of such a cell is that of two separate faces with the oxide between them, and not of a bonded gate stack.", "check_against_measurements": "This method missed its check: for six elements, differences between mean shifts were 0.32 V off, where 0.25 was allowed and predicting no change gives 0.44. That supports a large change's direction, and not its size. The other quantities are unchecked. No measured shift was compared for P. No measured shift was compared for Po.", "limits": "There is no silicon channel, gate metal or fixed charge, and the layer was put at the interface by hand. The potentials have no explicit long-range electrostatics. PET-MAD's energies favour large dipoles more than r²SCAN's do, so it probably exaggerates differences between layers. The slab's free faces can set its gap. The melt's height is fixed by an assumed volume for each oxide, which the added thickness mostly repeats.", "note": "This is one small glass. Its step scatters from glass to glass by 0.6 to 1.2 V, depending on the layer, so only the mean of many is a prediction. A state's shares are as the DFT code divides it among the atoms, and another division would give other shares.", "zero_of_the_shifts": "The blank only adds HfO₂ to HfO₂, which should shift nothing, yet its vacuum step lies 0.26 ± 0.05 V from that of the stack with no layer, for an unknown cause. So the zero of these shifts is unsure by about that much, and those from the blank were mostly more negative than the measured ones.", "threshold_shift_of_all_cells_V": {"mean": -1.216, "standard_error": 0.086, "cells": 121, "mean_from_the_stack_with_no_layer": -0.967}, "left_out_of_the_mean_because": "the gap was under 0.2 eV", "r2SCAN": {"vacuum_step_hafnia_less_silica_eV": -1.396, "slab_gap_eV": 0.035, "highest_filled_state_shares": {"O": 0.92, "Si": 0.04, "Hf": 0.0, "P": 0.0, "Po": 0.03}, "lowest_empty_state_shares": {"O": 0.48, "Si": 0.02, "Hf": 0.0, "P": 0.01, "Po": 0.49}, "threshold_shift_V": -0.124, "largest_force_left_eV_per_angstrom": 0.093, "dopants": {"P": {"effective_coordination_number": 3.94, "oxygen_bond_angstrom": 1.54, "share_of_its_oxygens_on_Si": 0.17, "share_of_its_oxygens_on_Hf": 0.48}, "Po": {"effective_coordination_number": 4.17, "oxygen_bond_angstrom": 2.169, "share_of_its_oxygens_on_Si": 0.22, "share_of_its_oxygens_on_Hf": 0.0}}, "Si_O_Si_bridges": 44, "oxygens_on_one_Si": 8, "O_O_bonds": 0}, "structure_from_the_learned_potentials": {"cell_angstrom": [10.5, 10.5, 30.0], "elements": "O Si O Si O O O Si O O Si Si O O Si Si O Si O Si O O O O O O Si O O Si Si O Si O O O O O O O O O Si O Si Si Si Si O O O O O O O O Si Si O O O O Si Si O O Si O O O O Si O O Hf O Hf O O O O O O O Hf Hf O Hf O O O O O O O O O O O Hf O Hf O O O Hf Hf O Hf O Hf O O O O Hf O O O O O Hf Hf Hf O Hf O Hf O O O O O Hf Hf O Hf Hf Hf O Hf O Hf O P O O P O P O O O O O O O O P P O O P O Po O O O Po O O", "tags": "100110101110011100010110001110011100100000011001011110001000101100111110121121111111111222122111222222212111222122212121222111112221211222211122111111111111111111111111111", "positions_angstrom": [[8.862, 3.619, 12.822], [8.084, 5.656, 6.504], [2.458, 1.23, 7.701], [3.287, 1.464, 12.932], [4.107, 5.92, 9.813], [4.621, 7.228, 5.409], [2.377, 3.01, 9.785], [8.967, 0.831, 7.089], [5.612, 6.296, 12.299], [5.511, 7.932, 10.117], [4.563, 5.421, 11.291], [7.81, 8.662, 6.706], [7.625, 8.585, 8.339], [8.494, 7.195, 10.328], [2.735, 6.168, 13.523], [6.442, 9.011, 9.468], [8.011, 5.58, 8.133], [2.859, 3.557, 5.671], [8.404, 7.239, 6.177], [0.426, 6.96, 12.067], [5.014, 1.647, 7.147], [9.801, 9.716, 10.688], [10.492, 2.937, 10.934], [6.356, 9.006, 6.074], [0.539, 3.223, 7.869], [4.599, 8.04, 7.873], [5.725, 2.385, 11.281], [0.022, 5.413, 12.01], [9.638, 7.963, 12.377], [5.016, 5.669, 5.823], [3.93, 6.607, 8.299], [6.985, 1.993, 12.28], [1.214, 7.397, 9.144], [1.399, 7.063, 13.344], [9.648, 1.973, 6.14], [4.716, 5.544, 7.401], [1.259, 0.762, 10.285], [10.43, 6.488, 8.857], [6.643, 5.344, 5.739], [5.637, 10.237, 8.662], [2.336, 6.854, 8.057], [2.965, 3.714, 7.283], [6.07, 1.26, 8.294], [8.789, 4.668, 10.274], [8.729, 8.595, 11.088], [10.417, 3.417, 6.35], [4.815, 8.59, 6.343], [1.425, 2.26, 10.868], [9.85, 0.458, 8.383], [7.353, 9.428, 10.84], [9.457, 0.982, 13.096], [2.646, 5.182, 14.78], [3.187, 5.388, 12.178], [3.967, 4.629, 5.076], [7.546, 1.38, 7.647], [0.984, 8.976, 8.948], [8.328, 2.139, 13.209], [3.644, 0.997, 6.558], [3.87, 9.921, 6.128], [9.304, 4.615, 6.12], [5.264, 3.948, 11.309], [1.226, 3.705, 5.368], [8.946, 5.998, 9.362], [9.648, 4.163, 11.529], [8.76, 9.914, 6.301], [3.258, 1.998, 5.312], [0.234, 10.267, 9.521], [3.804, 2.226, 14.293], [6.028, 2.079, 9.711], [8.132, 3.187, 17.16], [2.587, 0.066, 13.322], [2.073, 2.758, 8.235], [1.456, 0.498, 19.532], [3.175, 9.105, 23.102], [0.554, 9.031, 19.587], [8.189, 4.956, 20.976], [1.423, 7.991, 23.387], [9.857, 2.129, 18.961], [1.621, 8.154, 21.162], [1.206, 3.688, 17.502], [9.759, 9.716, 17.883], [8.347, 2.273, 21.109], [3.327, 2.417, 19.112], [6.426, 2.32, 19.215], [3.292, 6.82, 20.806], [3.084, 1.274, 20.638], [7.625, 0.744, 16.809], [10.174, 0.078, 24.49], [8.422, 4.175, 24.916], [4.921, 4.175, 24.924], [3.917, 7.297, 13.833], [8.425, 1.369, 24.865], [1.425, 9.429, 24.914], [0.037, 7.137, 19.173], [5.034, 7.702, 21.386], [1.42, 2.361, 21.338], [10.172, 9.105, 23.101], [8.422, 9.427, 24.916], [4.922, 6.618, 24.866], [3.174, 5.325, 24.492], [10.17, 1.328, 22.905], [3.175, 0.074, 24.493], [1.42, 6.619, 24.859], [9.688, 10.016, 20.594], [1.419, 1.371, 24.862], [9.845, 6.109, 20.815], [10.21, 1.369, 20.771], [5.311, 9.334, 17.657], [6.673, 0.076, 24.492], [3.176, 3.855, 23.101], [8.421, 2.74, 23.39], [8.392, 7.473, 21.191], [6.669, 3.856, 23.103], [3.175, 1.328, 22.91], [4.924, 9.426, 24.919], [0.962, 1.833, 17.711], [6.668, 6.579, 22.91], [1.731, 8.798, 15.337], [6.67, 9.107, 23.1], [3.816, 7.792, 19.042], [10.173, 6.577, 22.906], [8.422, 7.99, 23.39], [6.672, 5.324, 24.494], [1.269, 5.373, 18.504], [6.584, 4.853, 19.07], [8.212, 3.583, 19.303], [9.925, 4.744, 19.218], [3.935, 5.329, 16.264], [1.426, 4.177, 24.916], [3.174, 6.578, 22.908], [4.926, 1.369, 24.868], [1.708, 5.514, 20.436], [8.424, 6.616, 24.86], [6.596, 6.355, 20.721], [6.286, 1.212, 20.809], [10.174, 3.853, 23.101], [4.923, 7.988, 23.391], [1.425, 2.739, 23.389], [10.174, 5.325, 24.489], [3.485, 5.026, 18.261], [4.805, 3.828, 19.357], [4.878, 2.598, 21.251], [4.922, 2.738, 23.393], [6.672, 1.33, 22.908], [5.101, 7.854, 18.213], [7.866, 8.419, 16.783], [9.375, 9.676, 15.313], [5.418, 6.782, 13.785], [4.51, 1.447, 11.871], [3.896, 1.964, 15.832], [1.696, 8.918, 17.809], [4.968, 0.921, 16.07], [1.361, 7.298, 10.774], [4.35, 3.312, 16.425], [6.323, 7.523, 19.05], [4.736, 0.086, 20.565], [7.913, 2.214, 14.825], [4.696, 5.278, 20.749], [9.307, 8.949, 16.671], [1.392, 8.055, 16.608], [5.425, 5.583, 14.751], [10.304, 7.708, 16.515], [8.432, 1.989, 16.294], [6.326, 7.921, 14.153], [6.372, 9.75, 15.914], [2.537, 1.486, 16.349], [4.965, 6.993, 16.952], [1.975, 6.644, 16.846], [0.529, 10.173, 13.92], [2.1, 2.38, 12.316], [9.955, 1.684, 16.269]]}, "structure_after_r2SCAN": {"cell_angstrom": [10.5, 10.5, 30.0], "elements": "O Si O Si O O O Si O O Si Si O O Si Si O Si O Si O O O O O O Si O O Si Si O Si O O O O O O O O O Si O Si Si Si Si O O O O O O O O Si Si O O O O Si Si O O Si O O O O Si O O Hf O Hf O O O O O O O Hf Hf O Hf O O O O O O O O O O O Hf O Hf O O O Hf Hf O Hf O Hf O O O O Hf O O O O O Hf Hf Hf O Hf O Hf O O O O O Hf Hf O Hf Hf Hf O Hf O Hf O P O O P O P O O O O O O O O P P O O P O Po O O O Po O O", "tags": "100110101110011100010110001110011100100000011001011110001000101100111110121121111111111222122111222222212111222122212121222111112221211222211122111111111111111111111111111", "positions_angstrom": [[8.826, 3.645, 12.8], [8.084, 5.656, 6.504], [2.458, 1.23, 7.701], [3.205, 1.586, 12.893], [4.098, 5.933, 9.802], [4.621, 7.228, 5.409], [2.365, 3.054, 9.776], [8.967, 0.831, 7.089], [5.596, 6.335, 12.29], [5.542, 7.938, 10.14], [4.568, 5.46, 11.274], [7.81, 8.662, 6.706], [7.625, 8.585, 8.339], [8.535, 7.24, 10.326], [2.719, 6.167, 13.491], [6.447, 9.016, 9.472], [8.011, 5.58, 8.133], [2.859, 3.557, 5.671], [8.404, 7.239, 6.177], [0.411, 6.964, 12.055], [5.014, 1.647, 7.147], [9.867, 9.741, 10.726], [10.431, 2.983, 10.864], [6.356, 9.006, 6.074], [0.539, 3.223, 7.869], [4.599, 8.04, 7.873], [5.676, 2.421, 11.241], [-0.007, 5.426, 12.004], [9.641, 8.003, 12.388], [5.016, 5.669, 5.823], [3.93, 6.607, 8.299], [6.954, 2.005, 12.188], [1.216, 7.397, 9.137], [1.384, 7.063, 13.327], [9.648, 1.973, 6.14], [4.716, 5.544, 7.401], [1.254, 0.811, 10.268], [10.43, 6.488, 8.857], [6.643, 5.344, 5.739], [5.637, 10.237, 8.662], [2.336, 6.854, 8.057], [2.965, 3.714, 7.283], [6.07, 1.26, 8.294], [8.715, 4.722, 10.293], [8.748, 8.64, 11.074], [10.417, 3.417, 6.35], [4.815, 8.59, 6.343], [1.373, 2.325, 10.83], [9.85, 0.458, 8.383], [7.398, 9.487, 10.809], [9.426, 1.027, 12.984], [2.631, 5.152, 14.722], [3.18, 5.418, 12.141], [3.967, 4.629, 5.076], [7.546, 1.38, 7.647], [0.984, 8.976, 8.948], [8.273, 2.163, 13.127], [3.644, 0.997, 6.558], [3.87, 9.921, 6.128], [9.304, 4.615, 6.12], [5.268, 3.992, 11.291], [1.226, 3.705, 5.368], [8.938, 6.024, 9.356], [9.602, 4.194, 11.509], [8.76, 9.914, 6.301], [3.258, 1.998, 5.312], [0.255, 10.285, 9.51], [3.707, 2.381, 14.23], [5.977, 2.107, 9.682], [8.016, 3.262, 17.009], [2.482, 0.192, 13.281], [2.073, 2.758, 8.235], [1.362, 0.592, 19.373], [3.055, 9.173, 22.94], [0.499, 9.121, 19.432], [8.093, 5.023, 20.829], [1.303, 8.059, 23.226], [9.766, 2.239, 18.821], [1.52, 8.232, 20.996], [1.113, 3.77, 17.367], [9.753, 9.874, 17.69], [8.236, 2.342, 20.947], [3.211, 2.515, 18.968], [6.323, 2.402, 19.065], [3.192, 6.879, 20.655], [2.985, 1.368, 20.492], [7.556, 0.8, 16.722], [10.054, 0.146, 24.328], [8.302, 4.244, 24.755], [4.801, 4.243, 24.762], [3.887, 7.296, 13.846], [8.305, 1.438, 24.704], [1.306, 9.498, 24.752], [-0.061, 7.248, 19.0], [4.917, 7.772, 21.22], [1.304, 2.444, 21.174], [10.053, 9.174, 22.939], [8.302, 9.496, 24.754], [4.803, 6.686, 24.705], [3.055, 5.393, 24.331], [10.05, 1.396, 22.744], [3.055, 0.143, 24.331], [1.3, 6.688, 24.697], [9.616, 10.077, 20.425], [1.299, 1.439, 24.701], [9.73, 6.202, 20.648], [10.101, 1.439, 20.62], [5.243, 9.43, 17.531], [6.554, 0.144, 24.331], [3.056, 3.924, 22.94], [8.302, 2.808, 23.229], [8.274, 7.552, 21.02], [6.549, 3.925, 22.941], [3.055, 1.397, 22.749], [4.804, 9.495, 24.758], [0.869, 1.918, 17.585], [6.548, 6.647, 22.749], [1.654, 8.907, 15.182], [6.551, 9.175, 22.939], [3.712, 7.89, 18.896], [10.053, 6.646, 22.744], [8.302, 8.059, 23.228], [6.552, 5.393, 24.333], [1.144, 5.473, 18.335], [6.472, 4.945, 18.925], [8.109, 3.671, 19.156], [9.794, 4.867, 19.021], [3.911, 5.391, 16.189], [1.306, 4.246, 24.754], [3.055, 6.647, 22.747], [4.807, 1.438, 24.707], [1.562, 5.611, 20.265], [8.305, 6.685, 24.698], [6.487, 6.425, 20.576], [6.184, 1.282, 20.653], [10.054, 3.922, 22.939], [4.803, 8.057, 23.23], [1.305, 2.808, 23.227], [10.054, 5.394, 24.328], [3.386, 5.138, 18.144], [4.708, 3.893, 19.226], [4.773, 2.671, 21.092], [4.802, 2.807, 23.231], [6.552, 1.399, 22.747], [5.004, 7.957, 18.089], [7.83, 8.532, 16.676], [9.311, 9.761, 15.145], [5.404, 6.818, 13.772], [4.438, 1.524, 11.848], [3.841, 2.046, 15.752], [1.657, 9.02, 17.648], [4.897, 0.962, 15.855], [1.346, 7.311, 10.772], [4.339, 3.358, 16.393], [6.224, 7.615, 18.915], [4.626, 0.18, 20.391], [7.802, 2.196, 14.714], [4.58, 5.344, 20.613], [9.256, 9.065, 16.525], [1.334, 8.156, 16.459], [5.453, 5.611, 14.721], [10.244, 7.821, 16.372], [8.343, 2.046, 16.184], [6.274, 7.988, 14.129], [6.308, 9.821, 15.834], [2.49, 1.562, 16.273], [4.871, 7.114, 16.816], [1.901, 6.741, 16.667], [0.439, 10.152, 13.694], [2.014, 2.492, 12.284], [9.866, 1.778, 16.13]]}, "run_times": ["melt and quench of 2 cells with the learned potential PET-MAD, 64 runs (171 atoms): 2,550 to 6,141 s each on 4 vCPUs (AMD EPYC, Intel Xeon).", "r²SCAN relaxation, 126 runs (171 atoms): 370 to 3,231 s each on 16 vCPUs (AMD EPYC, Intel Xeon).", "HSE06 single point, 4 runs (171 atoms): 713 to 1,000 s each on 16 vCPUs (AMD EPYC)."]}